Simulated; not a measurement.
{"formula": "Zr3NiIr2InGa2", "space_group": "Amm2", "property": "electric field gradients and quadrupole couplings", "method": {"name": "r²SCAN", "program": "our DFT code", "known_error": "These runs use's own PAW data, which differ from the ground state's."}, "notes": ["The gradients are for atoms at rest. Vzz is the tensor's principal value of largest size. A coupling is the size of eQVzz/h, for the isotope's tabulated quadrupole moment Q (Stone, IAEA, INDC(NDS)-0833, 2021). A site's number counts its element's sites in the structure's order.", "Spin–orbit coupling is left out, which can move the gradients at and beside Ir and In. In our tests it moved some heavy elements' by next to nothing, and Bi's in Bi₂Se₃ by over half."], "caution": "Some of these results are doubtful; see the notes after them.", "structure": {"cell": {"a": 3.327, "b": 12.707, "c": 7.344}, "sites": [["Zr", "2a", 0, 0, 0], ["Zr", "4d", 0, 0.2034, 0.415], ["Ni", "2a", 0, 0, 0.634], ["Ir", "4e", 0.5, 0.1684, 0.1069], ["In", "2b", 0.5, 0, 0.3583], ["Ga", "4e", 0.5, 0.1306, 0.7398]], "relaxed_in": "r²SCAN", "starting_structure": "a calculated one from the Open Quantum Materials Database"}, "values": {"sites": {"Zr1": {"Vzz_1e21_V_per_m2": 4.84, "asymmetry": 0.49, "isotope": "91Zr", "quadrupole_coupling_size_MHz": 20.6, "highest_NQR_line_MHz": 5.93}, "Zr2": {"Vzz_1e21_V_per_m2": 8.23, "asymmetry": 0.18, "isotope": "91Zr", "quadrupole_coupling_size_MHz": 35.0, "highest_NQR_line_MHz": 10.4}, "Ni": {"Vzz_1e21_V_per_m2": 3.46, "asymmetry": 0.1, "isotope": "61Ni", "quadrupole_coupling_size_MHz": 13.6, "highest_NQR_line_MHz": 6.79}, "Ir": {"Vzz_1e21_V_per_m2": 41.8, "asymmetry": 0.14, "Vzz_axis": "along a", "isotope": "191Ir", "quadrupole_coupling_size_MHz": 825, "highest_NQR_line_MHz": 414}, "In": {"Vzz_1e21_V_per_m2": 7.62, "asymmetry": 0.72, "isotope": "115In", "quadrupole_coupling_size_MHz": 142, "highest_NQR_line_MHz": 22.7}, "Ga": {"Vzz_1e21_V_per_m2": 3.43, "asymmetry": 0.59, "isotope": "69Ga", "quadrupole_coupling_size_MHz": 14.2, "highest_NQR_line_MHz": 7.49}}}, "ground_state": {"method": "r²SCAN", "program": "our DFT code", "energy_above_hull_meV_per_atom": 0, "magnetic_order": "none"}, "notes_on_the_results": {"notes": ["By Löwdin's projections in our DFT code, Ir's d orbitals hold 8.00 electrons, and dxy + dx²−y² − (dxz + dyz)/2 − dz² is +0.07, with z along the axis of Vzz. These counts move charge from anions to cations, so they compare only between sites with like neighbours, and to about 0.03 electron. A positive imbalance makes Vzz more positive, but uneven p orbitals, which aren't counted, often outweigh it.", "The gradient at Ir is less sure than the known error says.", "The gradient at Ni is less sure than the known error says. In our repeats of gradients over 0.3 × 10²¹ V/m² that passed our other checks, our DFT code's and VASP's sizes differed by over a quarter at 17 of 48 sites of Ni, against 4% of the sites of most other elements.", "At Zr1, Zr2, Ni, In and Ga, a coarser mesh of k-points may change the gradient by up to a quarter, or by 0.04 × 10²¹ V/m² where it is small."]}, "run_times": {"this_property": ["Our DFT code, r²SCAN single point with electric field gradients (9 atoms, 2,688 k-points): 3.3 min on 4 vCPUs (Intel Xeon).", "Our DFT code, r²SCAN single point with electric field gradients on a coarser k-mesh as a check (9 atoms, 1,200 k-points): 79 s on 4 vCPUs (Intel Xeon).", "Our DFT code, r²SCAN single point (9 atoms, 576 k-points): 54 s on 4 vCPUs (AMD EPYC).", "Together these used 22 vCPU-minutes."]}}